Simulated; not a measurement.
{"formula": "Nb3TeI4Cl3", "space_group": "P3m1", "property": "band gap under pressure", "method": {"name": "r²SCAN+rVV10, from cells of slightly less and more volume with the shape and atoms relaxed, at 0 K", "program": "dft", "known_error": "In our tests of r²SCAN on nine mostly stiff crystals without moments, the gap's dE/d ln V was on average 1.0 eV from the measured one and its dE/dP 7 meV per GPa, though a soft crystal's error per GPa can be many times that."}, "notes": ["Its molecules, chains or layers are only weakly bound to one another, so the modulus, and any slope per GPa, is rough.", "The slopes leave out spin–orbit coupling, which can change them."], "caution": "Some of these results are doubtful; see the notes after them.", "structure": {"cell": {"a": 7.464, "c": 6.694}, "sites": [["Nb", "3d", 0.1306, 0.8694, 0], ["Te", "1a", 0, 0, 0.3154], ["I", "1b", "1/3", "2/3", 0.764], ["I", "3d", 0.5025, 0.4975, 0.2299], ["Cl", "3d", 0.8428, 0.1572, 0.7696]], "relaxed_in": "r²SCAN+rVV10", "starting_structure": "a calculated one, made by putting other elements into a structure from the Materials Project or the Crystallography Open Database and relaxing it with the learned potential PET-OMat"}, "values": {"gap_slope_with_pressure_meV_per_GPa": 0.4, "gap_slope_with_log_volume_eV": -0.01, "least_direct_gap_slope_with_log_volume_eV": 0.0, "hydrostatic_bulk_modulus_GPa": 20.5}, "ground_state": {"method": "r²SCAN+rVV10", "program": "dft", "energy_above_hull_meV_per_atom": 2, "band_gap_eV": 0.93, "band_gap_with_spin_orbit_eV": 0.9, "magnetic_order": "none"}, "notes_on_the_results": {"notes": ["With 2% less and more volume (steps of 0.02 in ln V), and the shape and atoms relaxed, the pressure changes by +0.45 and −0.37 GPa, which is a bulk modulus of 20.5 GPa. Each 1% of volume changes a by 0.16% and c by 0.68%.", "The r²SCAN+rVV10 gap changes by 0 meV when squeezed and by 0 meV when stretched, so dE/d ln V is −0.01 eV and dE/dP is 0.4 meV per GPa.", "The gap stays direct, so the least direct gap has nearly the same slope.", "A slope of under 1 eV in the volume is within the method's error, so even its sign is unsure.", "The remaining notes are on the crystal's structure and ground state.", "At its size, the gap in r²SCAN+rVV10 is typically 20 to 40% too narrow, by our tests, and can be under half the real one."]}, "run_times": {"this_property": ["r²SCAN+rVV10 relaxation in a fixed cell, 5 runs (11 atoms, 150 k-points): from 12 s (2 steps) to 29 s (5 steps) on 16 vCPUs (Intel Xeon), summing to 1.9 min.", "r²SCAN+rVV10 single point with band energies, 3 runs (11 atoms, 5×5×5 k-mesh): from 11 s (bands at 35 k-points) to 26 s (bands at 36 k-points) on 16 vCPUs, summing to 50 s.", "Together these used 43 vCPU-minutes."]}}